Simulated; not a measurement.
{"reaction": "GeH3(CF3) → GeH3 + CF3", "what": "Loss of CF3 from (trifluoromethyl)germane as a radical, in the gas", "ligands": {"CF3": "trifluoromethyl"}, "about": "Each species is calculated as one uncharged molecule in vacuum, in its lowest form found, whatever its form in a real solid, liquid or vapour. Molecules are chosen to fill series, and some have never been made.", "series": ["Loss of CF3 from MH3(CF3) as a radical, in the gas", "Loss of X from GeH3X as a radical, in the gas", "Loss of CF3 from Ge(CF3)Z3 as a radical, in the gas"], "method": {"program": "The DFT code, in Gaussian basis sets, with all electrons and scalar relativity (X2C).", "structures": "Shapes, conformers and spins were searched with the learned potential OrbMol-v2. The lowest few of each spin were then relaxed in PBE0-D3(BJ), which also gave the harmonic vibrations. That used x2c-TZVPPall on C and H, and the energies' basis on other atoms.", "energies": "Single points on those structures, each with a search for lower electronic states, in x2c-TZVPPall (quadruple zeta from K on) with added diffuse functions, and with no counterpoise correction. Open shells are unrestricted, and so is a singlet where that lowers it. Each species has the spin that is lowest in ωB97M-V, which is the main method. ωB97M(2) is a double hybrid.", "CCSD(T)": "On restricted Hartree–Fock orbitals, in x2c-TZVPPall, plus MP2's change on going to x2c-QZVPPall with added diffuse functions. Hf to Hg instead have cc-pwCVTZ-PP and cc-pwCVQZ-PP, with core potentials. The valence is correlated, with any shells just under it, and the rest is frozen. It isn't extrapolated to a complete basis.", "thermal_terms": "An ideal gas at 1 bar, of rigid rotors with PBE0-D3(BJ)'s unscaled harmonic vibrations. The entropy of modes under about 100 cm⁻¹ is damped by Grimme's formula. Only one conformer counts, so entropies and free energies of floppy molecules are rough. All the methods share these terms, and the spin–orbit shift.", "charges_and_bond_orders": "Intrinsic charges and spin populations come from the DFT code's own form of intrinsic atomic orbitals, and bond orders are Wiberg–Mayer indices in similar orbitals.", "spin_orbit_coupling": "Only degenerate radicals' first-order lowering is counted, from their PBE0 orbitals, or for a free atom from the DFT code's built-in PBE atom."}, "check_against_measurements": "On 36 measured main-group bond enthalpies (nearly all to H, halogens or alkyls, and none of them to Ga or In), ωB97M-V is off by a mean of 10 kJ/mol (3.1%), and passes the marks that were set beforehand. Its changes between like molecules are 18% off, and 40 of the 40 clear ones have the right sign. The other methods' mean errors are PBE0-D3(BJ) 4.7% on 39, r²SCAN-D4 5.4% on 39, ωB97M(2) 3.3%, CCSD(T) 3.3% on 38. Cases that the two ωB97M functionals were probably fitted to don't count for those.", "check_of_the_search": "Of 139 random reactions that were searched again, with 2.5 times the effort and other random starts, 0 of 263 species and 2 of 32 saddles came out over 4 kJ/mol lower. The largest fall in a barrier was 41 kJ/mol (13%). The reaction enthalpies moved by a mean of 0.1 kJ/mol (0.04%). That leaves out 1 whose repeat hadn't ended.", "products_less_reactants": {"enthalpy_at_298_K_kJ_per_mol": {"ωB97M-V": 321.3, "PBE0-D3(BJ)": 302.7, "r²SCAN-D4": 294.2, "ωB97M(2)": 324.0, "CCSD(T)": 321.0}, "agreement": "The 5 values agree on its sign. They span 30 kJ/mol, or 9% of ωB97M-V's.", "its_parts_kJ_per_mol": {"ωB97M-V electronic energy": 330.9, "spin–orbit shift": 0.0, "PBE0-D3(BJ) zero-point energy": -12.8, "heating to 298 K": 3.2}, "PBE0-D3(BJ)_entropy_at_298_K_J_per_mol_K": 168, "ωB97M-V_Gibbs_energy_at_1_bar_kJ_per_mol": {"298 K": 271, "500 K": 237, "700 K": 204}, "D3(BJ)_dispersion's_part_of_PBE0's_value_kJ_per_mol": 5.0}, "the_broken_bond_in_PBE0-D3(BJ)": {"ligand": "CF3", "distances_Å": {"Ge–C": 2.0}, "bond_order": 0.85, "relaxed_force_constant_N_per_m": 236, "ligand's_intrinsic_charge_e": -0.25, "ligand's_Bader_charge_e": -0.47, "electronic_energy_to_part_the_unrelaxed_fragments_kJ_per_mol": 331, "their_relaxation_afterwards_kJ_per_mol": {"the rest": 0, "the ligand": -18}}, "ceilings_on_the_rate": {"method": "A rough ceiling, as no path was searched: the equilibrium constant, times the rate at which the two products would rejoin if every collision of hard spheres 5 Å across did so, and at most kT/h. A barrier to rejoining, a change of spin or the need to line up makes the real rate lower, perhaps by powers of ten. It's the forward rate alone, in the high-pressure limit, so a small molecule at a reactor's pressure can be far slower, and a surface far faster. The rates aren't checked against measurements, and an error of 10 kJ/mol changes one 8-fold at 300 °C. The methods share their entropies, whose error can be tenfold too, and isn't in the spread.", "200 °C": {"log10_of_the_rate_per_s": {"ωB97M-V": -16.8, "PBE0-D3(BJ)": -14.8, "r²SCAN-D4": -13.8, "ωB97M(2)": -17.1, "CCSD(T)": -16.8}, "spread_across_methods_in_powers_of_ten": 3.3, "in_ωB97M-V": {"set_by": "the products' parting", "ΔH_kJ_per_mol": 320, "log10_of_the_prefactor_of_exp(−ΔH/RT)_per_s": 18.5}}, "300 °C": {"log10_of_the_rate_per_s": {"ωB97M-V": -10.7, "PBE0-D3(BJ)": -9.0, "r²SCAN-D4": -8.2, "ωB97M(2)": -11.0, "CCSD(T)": -10.7}, "spread_across_methods_in_powers_of_ten": 2.7, "in_ωB97M-V": {"set_by": "the products' parting", "ΔH_kJ_per_mol": 319, "log10_of_the_prefactor_of_exp(−ΔH/RT)_per_s": 18.3}}, "400 °C": {"log10_of_the_rate_per_s": {"ωB97M-V": -6.4, "PBE0-D3(BJ)": -5.0, "r²SCAN-D4": -4.3, "ωB97M(2)": -6.6, "CCSD(T)": -6.4}, "spread_across_methods_in_powers_of_ten": 2.3, "in_ωB97M-V": {"set_by": "the products' parting", "ΔH_kJ_per_mol": 317, "log10_of_the_prefactor_of_exp(−ΔH/RT)_per_s": 18.2}}}, "species": [{"species": "GeH3(CF3)", "name": "(trifluoromethyl)germane", "formula": "CH3F3Ge", "spin": "singlet", "starts_relaxed": {"by the learned potential": 16, "by DFT, until clearly higher": 3}, "in_PBE0-D3(BJ)": {"bonds_to_the_centre": [{"ligand": "H", "count": 3, "distances_Å": {"Ge–H": 1.521}, "bond_order": 0.97, "relaxed_force_constant_N_per_m": 279, "ligand's_intrinsic_charge_e": -0.07}, {"ligand": "CF3", "count": 1, "distances_Å": {"Ge–C": 2.0}, "bond_order": 0.85, "relaxed_force_constant_N_per_m": 236, "ligand's_intrinsic_charge_e": -0.25}], "angles_degrees": {"C–Ge–H": [107], "H–Ge–H": [112]}, "centre's_charge_e": {"intrinsic": 0.45, "Bader": 1.43}, "dipole_moment_D": 2.22, "highest_filled_level_eV": -9.38, "orbital_gap_eV": 9.04, "zero_point_energy_kJ_per_mol": 97.6, "entropy_at_298_K_J_per_mol_K": 325, "strongest_harmonic_infrared_bands_[cm⁻¹,km/mol]": [[587, 50], [808, 145], [1137, 438], [1195, 218], [2197, 184]], "atoms_Å": "Ge 0.000 0.000 0.000; H 1.182 0.816 0.502; H -0.529 0.531 -1.323; H 0.331 -1.482 -0.081; F -2.568 -0.485 0.991; C -1.467 0.200 1.344; F -1.837 1.484 1.493; F -1.100 -0.246 2.557"}}, {"species": "GeH3", "name": "germanium trihydride", "formula": "H3Ge", "spin": "doublet", "⟨S²⟩_in_ωB97M-V": 0.751, "starts_relaxed": {"by the learned potential": 16, "by DFT, until clearly higher": 3}, "in_PBE0-D3(BJ)": {"bonds_to_the_centre": [{"ligand": "H", "count": 3, "distances_Å": {"Ge–H": 1.531}, "bond_order": 0.98, "relaxed_force_constant_N_per_m": 261, "ligand's_intrinsic_charge_e": -0.07}], "angles_degrees": {"H–Ge–H": [111]}, "centre's_charge_e": {"intrinsic": 0.21, "Bader": 0.98}, "centre's_intrinsic_spin_population": 0.97, "dipole_moment_D": 0.02, "highest_filled_level_eV": -6.28, "orbital_gap_eV": 3.5, "zero_point_energy_kJ_per_mol": 52.6, "entropy_at_298_K_J_per_mol_K": 230, "strongest_harmonic_infrared_bands_[cm⁻¹,km/mol]": [[697, 41], [858, 100], [2096, 14], [2142, 283]], "atoms_Å": "Ge 0.000 0.000 0.000; H -1.111 -0.764 -0.724; H 1.319 -0.076 -0.774; H -0.406 1.453 0.260"}}, {"species": "CF3", "name": "trifluoromethyl radical", "formula": "CF3", "smiles": "F[C](F)F", "spin": "doublet", "⟨S²⟩_in_ωB97M-V": 0.752}], "run_times": ["search over shapes, conformers and spins, with the learned potential OrbMol-v2, 3 runs (4 to 8 atoms): 13 to 31 s each on 4 vCPUs (AMD EPYC, Intel Xeon).", "PBE0-D3(BJ) relaxations and vibrations, in the DFT code, 3 runs (4 to 8 atoms): 25 to 167 s each on 4 vCPUs (AMD EPYC).", "single points in four functionals, with PBE0's charges and bond orders, in the DFT code, 3 runs (4 to 8 atoms): 10 to 41 s each on 4 vCPUs (AMD EPYC).", "CCSD(T) in a triple-zeta basis, and MP2 in a quadruple-zeta one, in the DFT code (8 atoms): 40 s on 8 vCPUs (AMD EPYC).", "CCSD(T) in a triple-zeta basis, and MP2 in a quadruple-zeta one, in the DFT code, 2 runs (4 atoms): 5 to 17 s each on 4 vCPUs (AMD EPYC).", "PBE0-D3(BJ) single points of the two unrelaxed fragments, in the DFT code (4 atoms): 4 s on 4 vCPUs (AMD EPYC)."]}